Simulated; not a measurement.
{"formula": "CdGeAs2", "space_group": "I-42d", "property": "point defect", "of": {"defect": "O on As's site"}, "method": {"name": "r²SCAN+rVV10 supercell at one k-point, searched from several starting structures in PBEsol, corrected for its size, and set against HSE06's band edges", "program": "VASP 6.6.1, with our DFT code for the band edges and the permittivity, and pydefect 0.10.1 for the correction", "known_error": "Twenty donors' levels were 0.15 eV from measured ones on average, but the seven deeper than 0.1 eV were 0.4 off and the worst 1.4; formation energies were 0.5 eV off for Schottky and Frenkel pairs, nearly all in halides, and a like calculation of neutral oxygen vacancies was 0.8 eV off."}, "notes": ["Charges from +1 to −1 were calculated, in a supercell of 48 atoms whose images lie 11.0 Å apart. There, at one mean-value k-point, away from Γ, VASP relaxed nine defect structures with PBEsol, and then, with r²SCAN+rVV10, the best at each charge that the defect held. A relaxation stops, often at its first step in the second functional, once it is predicted to gain under 4 meV more in the first or 8 meV in the second, and that gain is counted. One that runs out of steps may have up to 50 meV left. The size correction (after Kumagai and Oba) uses a static permittivity of 15.2 to 15.7 by axis, from our DFT code's perturbation theory with r²SCAN. That functional gives this crystal a direct gap of only 0.18 eV, so the permittivity is a rough one, from a coarse k-mesh that avoids the points of high symmetry.", "O₂ is taken as no richer than at 1000 K and 1 bar, and all else is at 0 K."], "caution": "Some of these results are doubtful; see the notes after them.", "structure": {"cell": {"a": 5.957, "c": 11.236}, "sites": [["Cd", "4a", 0, 0, 0], ["Ge", "4b", 0, 0, 0.5], ["As", "8d", 0.2784, 0.25, 0.125]], "relaxed_in": "r²SCAN+rVV10", "starting_structure": "a calculated one from the Materials Project"}, "values": {"host_band_gap_eV": 0.52, "stable_charges": [1, 0, -1], "transition_levels": [{"charges": "+1/0", "above_valence_band_eV": 0.26, "below_conduction_band_eV": 0.26}, {"charges": "0/-1", "above_valence_band_eV": 0.34, "below_conduction_band_eV": 0.18}], "formation_energy_with_fermi_level_at_valence_band_top_eV": {"+1": 1.4, "0": 1.67, "-1": 2.01}, "formation_energy_with_fermi_level_in_mid_gap_eV": 1.66, "growth_for_these_energies": {"favours_the_defect": "most", "chemical_potentials_from_elements_at_0_K_eV": {"O": -2.85, "As": -0.21}, "in_equilibrium_with": ["elemental Ge", "solid Cd₃As₂ from the Materials Project", "solid GeO₂ from the Materials Project"]}, "unpaired_electrons": {"+1": 0, "0": 1, "-1": 0}, "capture_of_a_carrier": {"charge_before": 0, "captures": "hole", "zero_phonon_line_eV": 0.26, "relaxation_energy_eV": 0.36, "mean_phonon_energy_meV": 12, "huang_rhys_factor": null, "classical_barrier_to_nonradiative_capture_eV": 0.01, "emission_peak_if_radiative_eV": null, "emission_width_at_300_K_eV": null}}, "ground_state": {"method": "r²SCAN+rVV10", "program": "our DFT code", "energy_above_hull_meV_per_atom": 0, "magnetic_order": "none"}, "notes_on_the_results": {"notes": ["Aligned by the mean electrostatic potential, HSE06's valence-band top lies 0.15 eV below r²SCAN+rVV10's, and its conduction-band bottom 0.21 eV above r²SCAN+rVV10's, whose gap is 0.17 eV with the supercell's settings. Unless it is said below, a deep level stays put while those edges move, so its depth changes by that edge's shift.", "At a charge of +1, it has 2 Ge at 1.89 Å, where As had 2 Ge at 2.44 Å and 2 Cd at 2.63 Å (of which 2 Cd are now 3.26 Å away), and lies 0.6 Å off the site. At a charge of 0, with one unpaired electron and 33% of the atoms' spin on one Ge, it has 1 Ge at 1.83 Å and 2 Cd at 2.29 Å, where As had 2 Ge at 2.44 Å and 2 Cd at 2.63 Å (of which 1 Ge is now 2.91 Å away), and lies 0.6 Å off the site. At a charge of −1, it has 1 Ge at 1.81 Å and 2 Cd at 2.27 Å, where As had 2 Ge at 2.44 Å and 2 Cd at 2.63 Å (of which 1 Ge is now 2.90 Å away), and lies 0.8 Å off the site.", "At a charge of 0 the defect can capture a hole from the valence-band top, which frees 0.26 eV. The atoms then move, by 14.6 amu^½ Å in mass-weighted distance, and give 0.36 eV to phonons, which is more than that, so it gives off no light. By the forces that set off that motion, the phonons' mean energy is 12 meV, and so the Huang–Rhys factor is 29. The two states' parabolas cross 0.01 eV up, which is the classical barrier to capture without light. Any error in HSE06's gap passes into these energies. Stiff modes rule the phonons' mean energy, and far softer ones the atoms' motion, so that Huang–Rhys factor can't be trusted. In our tests in GaN, this method's emission peaks were 0.15 to 0.9 eV too low.", "The level (0/−1) lies inside r²SCAN's own conduction band, and would leave the gap if it moved with that edge to HSE06's. The charge 0 is stable by only 0.04 eV, which is within this method's error, so it may not be stable at all. Only the nearest neighbours are listed, so longer bonds may be left out.", "The remaining notes are on the crystal's structure and ground state.", "In r²SCAN+rVV10, a gap as narrow as this crystal's is often half the real one, or less."]}, "run_times": {"this_property": ["Our DFT code, r²SCAN single point, 2 runs (8 atoms): 5 s (75 k-points) and 8 s (200 k-points) on 4 vCPUs (AMD EPYC).", "Our DFT code, r²SCAN single point with band energies, 4 runs (8 atoms): from 6 s (147 k-points, bands at 3 k-points) to 13 s (5×5×5 k-mesh, bands at 4 k-points) on 4 vCPUs (AMD EPYC), summing to 39 s.", "Our DFT code, HSE06 single point (8 atoms, 75 k-points): 23 s on 16 vCPUs (AMD EPYC).", "Our DFT code, HSE06 single point with band energies (8 atoms, 75 k-points, bands at 3 k-points): 57 s on 16 vCPUs (AMD EPYC).", "Our DFT code, r²SCAN DFPT permittivity and Born charges with their ground state (8 atoms, 75 k-points): 13 min on 4 vCPUs (AMD EPYC).", "Our DFT code, r²SCAN DFPT Γ-point phonons with their ground state (8 atoms, 75 k-points): 9.9 min on 16 vCPUs (AMD EPYC).", "pydefect, finite-size charge corrections, 10 runs: 2 to 3 s each on 4 vCPUs, summing to 23 s.", "Its runs, timed or not, include those on the perfect crystal, and any on an element, but not those behind its hull of competing phases."]}}